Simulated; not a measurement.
{"formula": "PrMgNi4", "space_group": "F-43m", "property": "Raman spectrum", "method": {"name": "harmonic modes at Γ, from force constants by displacements in r²SCAN", "program": "Our DFT code, with our own scripts for the modes and their symmetries", "known_error": "In our tests on 8 metals, half of 23 measured Raman lines were met within 2.1%, but three were 13 to 15% off."}, "notes": ["The lines' areas aren't calculated.", "Scattering by magnons is left out.", "The k-points can move a metal's low modes far: in our tests a denser mesh raised one by half in one metal, and made a large imaginary one real in another.", "Our tests of these vibrations against measurement had no crystal with a partly filled 4f shell in the core.", "The remaining notes are on the crystal's structure and ground state.", "Pr is calculated as trivalent, with its 4f electrons held in the core, so their moment and levels are left out. Its PAW file is pslibrary's, regenerated with an added f projector that was set by agreement with VASP."], "caution": "Some of these results are doubtful; see the notes after them.", "values": {"lines_allowed_by_symmetry": 5, "strongest_line_cm-1": null, "strongest_line_percent_of_area": null, "strongest_line_efficiency_1e-9_per_cm_per_sr": null, "total_efficiency_1e-9_per_cm_per_sr": null, "lines": [{"frequency_cm-1": 138, "symmetry": "T2", "kinetic_energy_and_motion": "Ni 47%, Pr 46%"}, {"frequency_cm-1": 185, "symmetry": "E", "kinetic_energy_and_motion": "Ni 100%"}, {"frequency_cm-1": 218, "symmetry": "T2", "kinetic_energy_and_motion": "Ni 95%"}, {"frequency_cm-1": 240, "symmetry": "T2", "kinetic_energy_and_motion": "Mg 86%"}, {"frequency_cm-1": 266, "symmetry": "A1", "kinetic_energy_and_motion": "Ni 100%"}], "optical_modes_by_where_symmetry_allows_them": {"Raman": "A1 + E", "Raman and infrared": "3T2", "neither Raman nor infrared": "T1"}}, "structure": {"cell": {"a": 7.058}, "sites": [["Pr", "4a", 0, 0, 0], ["Mg", "4c", 0.25, 0.25, 0.25], ["Ni", "16e", 0.6231, 0.6231, 0.6231]], "relaxed_in": "r²SCAN", "starting_structure": "a calculated one from the Materials Project"}, "ground_state": {"method": "r²SCAN", "program": "our DFT code", "energy_above_hull_meV_per_atom": 0, "magnetic_order_without_4f_moments": "ferromagnetic", "kind_of_order_is_decided_in_this_method": false}, "notes_on_the_results": {"notes": ["In r²SCAN the crystal has no gap, so any laser would be in resonance.", "A separate calculation of its harmonic spectrum, by frozen waves, found no imaginary mode at its own wavevectors.", "The remaining notes are on the crystal's structure and ground state.", "The magnetic order is undecided, since the lowest states are too close to rank with confidence. DFT often gives a metal weak moments, outside its 4f shells, that the real one lacks, so this one's may not be real. In the real crystal, ordered 4f spins can induce such weak moments, and set their order."]}, "run_times": {"this_property": ["Our DFT code, r²SCAN finite-difference Γ-point phonons with their ground state (6 atoms, 1,024 k-points, spin-polarised): 2.4 min on 16 vCPUs (Intel Xeon)."]}}